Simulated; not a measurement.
{"material": "amorphous Hf₃₂Ta₂₇Bi₂₄Zr₁₇ oxide", "family": "optical oxide films and glasses", "design": {"base": "Hf", "second": "Zr", "second_percent": 17, "third": "Bi", "third_percent": 24, "fourth": "Ta", "fourth_percent": 27}, "nominal_atomic_percent": {"Bi": 7.96, "Hf": 10.61, "O": 66.83, "Ta": 8.96, "Zr": 5.64}, "method": "One cell of this glass, which learned potentials quenched from the melt and DFT then relaxed. One cell's values scatter about the glass's. Springs kept the hot anions from pairing. So fast a quench leaves more disorder than a real glass has, and the composition may really crystallise or unmix. VASP then calculated the cells in r²SCAN+rVV10 at one k-point, without spin. A cell counts as relaxed if no force is over 0.15 eV/Å. A learned potential proposes how the ions follow a strain or a field, and directions in which it slides are pinned. That can leave one cell's modulus a fifth too high. The moduli are Voigt's averages, an upper bound. Neighbours are counted within 1.32 times the cation's usual distance to its three nearest anions, and their means are over the cations. The mean bond length averages each kind of bond's median. The formation energy is from the elements' crystals and molecules, whose runs had their own cutoff and k-meshes, with no correction. The electrons' responses are plain r²SCAN's. The spectrum is of independent electrons on a finer mesh, with the empty bands raised by HSE06's shift. Tauc's line is fitted where α is 30,000 to 200,000 per cm, and no gap is given where it ends well below the cells' lowest transitions. The index is at 633 nm, from ε∞ in a finite field, with that spectrum's dispersion.", "check_against_measurements": {"summary": "Against measurements on dense films and bulk glasses of oxides and oxynitrides, this method's mean error, and its root-mean-square error in a change, were: density 1% low and 5% (45 cases); Young's modulus 18% low and 21% (29 cases); index 1% high and 3% (34 cases); dielectric constant κ 3% low and 37% (76 cases); Tauc gap 13% low and 23% (31 cases, and 1 with no value). Over amorphous materials of all sorts, they were 1% high and 2% for 50 bond lengths, and 1% high and 13% for 53 coordination numbers. No formation energy or thermal conductivity was compared.", "properties": {"density": {"bar": "met", "least_change_taken_as_resolved": "12%"}, "Young's modulus": {"bar": "missed, with an error in a change of 21% (23% among films), against a bar of 11% and 64% for predicting no change", "least_change_taken_as_resolved": "26%"}, "refractive index": {"bar": "missed, with an error in a change of 4.1% among films, against a bar of 3.5% and 19% for predicting no change", "least_change_taken_as_resolved": "7%"}, "dielectric constant κ": {"bar": "missed, with an error in a change of 37% (45% among films), against a bar of 15% and 90% for predicting no change", "least_change_taken_as_resolved": "57%"}, "Tauc gap": {"bar": "missed, with an error in a change of 23%, against a bar of 9% and 39% for predicting no change", "least_change_taken_as_resolved": "26%"}, "mean bond length": {"bar": "missed, with an error in a change of 2.7% among films, against a bar of 2% and 22% for predicting no change", "least_change_taken_as_resolved": "4%"}, "mean coordination number": {"bar": "missed, with an error in a change of 13% (15% among films), against a bar of 10% and 69% for predicting no change", "least_change_taken_as_resolved": "17%"}}}, "atoms_in_the_cell": {"Bi": 8, "Hf": 11, "O": 66, "Ta": 8, "Zr": 6}, "density_g_per_cm3": 7.924, "youngs_modulus_gpa": 83.709, "mean_coordination": 5.818, "mean_bond_length_angstrom": 2.112, "formation_energy_ev_per_atom": -3.022, "bulk_modulus_gpa": 70.192, "shear_modulus_gpa": 32.165, "failures": [], "structure_from_the_learned_potential": {"cubic_cell_side_angstrom": 11.233, "positions_angstrom": {"Bi": [[6.573, 4.451, 2.393], [6.028, 3.332, 5.797], [2.515, 2.666, 5.113], [8.663, 1.005, 6.848], [10.451, 2.983, 0.846], [0.498, 6.124, 2.9], [7.622, 6.713, 7.329], [5.439, 6.887, 0.065]], "Hf": [[1.974, 10.234, 6.503], [0.709, 6.591, 6.766], [2.715, 1.692, 8.306], [11.213, 0.82, 4.087], [5.027, 3.046, 10.334], [7.507, 7.732, 4.075], [3.57, 5.425, 8.36], [0.083, 0.502, 9.789], [11.153, 3.137, 7.5], [10.563, 8.573, 8.899], [3.88, 9.066, 3.305]], "O": [[4.013, 9.59, 10.192], [11.169, 10.39, 2.65], [3.132, 0.496, 0.777], [1.963, 3.274, 7.059], [9.304, 3.0, 6.476], [3.795, 3.312, 0.66], [4.76, 5.549, 1.737], [10.136, 5.861, 0.257], [7.376, 4.756, 6.346], [10.378, 6.628, 8.371], [10.495, 4.14, 9.172], [6.087, 9.872, 8.127], [9.209, 0.771, 4.608], [6.427, 8.005, 9.58], [5.757, 1.448, 0.49], [6.689, 0.64, 3.404], [9.709, 1.715, 10.52], [4.904, 5.209, 10.087], [3.395, 7.342, 9.5], [4.979, 6.859, 7.625], [3.52, 9.208, 7.238], [2.386, 9.314, 1.794], [6.738, 10.394, 11.056], [3.713, 3.43, 8.876], [1.76, 0.972, 3.089], [7.626, 8.327, 1.942], [0.435, 7.34, 4.775], [0.581, 7.619, 10.265], [2.666, 6.326, 6.444], [4.49, 4.529, 6.683], [9.877, 10.322, 9.598], [7.821, 3.193, 4.099], [6.944, 2.911, 9.956], [10.963, 4.896, 6.273], [8.673, 8.805, 7.942], [6.306, 7.306, 5.626], [7.743, 0.356, 9.024], [1.082, 10.171, 10.952], [8.371, 0.227, 1.557], [8.913, 6.74, 5.566], [5.926, 9.067, 3.696], [0.664, 8.626, 7.376], [7.797, 5.88, 3.332], [1.42, 4.791, 11.167], [3.748, 7.212, 3.893], [2.903, 0.919, 6.383], [1.643, 11.104, 8.409], [8.872, 8.253, 10.605], [2.172, 4.444, 2.809], [2.909, 9.911, 4.711], [1.521, 5.606, 8.543], [10.275, 1.906, 2.677], [1.041, 2.254, 9.182], [0.569, 1.226, 0.509], [4.879, 10.073, 1.609], [10.116, 7.662, 2.367], [10.496, 1.141, 7.79], [5.315, 4.634, 4.304], [4.292, 1.11, 9.588], [7.367, 5.997, 0.562], [10.359, 4.726, 3.467], [8.754, 9.246, 4.359], [0.495, 2.258, 5.33], [8.233, 2.765, 1.392], [2.734, 6.831, 0.878], [0.236, 10.395, 5.317]], "Ta": [[0.14, 5.575, 9.953], [4.679, 8.583, 8.511], [1.458, 11.093, 1.524], [7.614, 9.671, 9.327], [4.671, 11.195, 11.177], [2.986, 4.884, 1.225], [8.845, 7.177, 0.867], [8.294, 1.568, 3.048]], "Zr": [[10.619, 8.973, 4.01], [6.819, 10.224, 2.13], [2.301, 8.427, 11.001], [7.749, 1.325, 10.88], [4.507, 6.291, 5.469], [9.171, 4.693, 5.095]]}}, "structure_relaxed_by_dft": {"cubic_cell_side_angstrom": 11.19, "positions_angstrom": {"Bi": [[6.522, 4.387, 2.348], [6.033, 3.288, 5.776], [2.517, 2.661, 5.026], [8.612, 0.962, 6.817], [10.456, 3.007, 0.861], [0.518, 6.126, 2.872], [7.602, 6.705, 7.315], [5.412, 6.913, 0.109]], "Hf": [[1.951, 10.195, 6.49], [0.721, 6.572, 6.75], [2.71, 1.709, 8.257], [11.176, 0.81, 4.106], [5.006, 3.053, 10.318], [7.473, 7.68, 4.034], [3.555, 5.404, 8.337], [0.08, 0.517, 9.746], [11.106, 3.122, 7.44], [10.533, 8.539, 8.908], [3.847, 9.019, 3.287]], "O": [[4.031, 9.576, 10.124], [11.152, 10.323, 2.679], [3.129, 0.501, 0.787], [1.964, 3.273, 7.011], [9.246, 2.98, 6.442], [3.821, 3.286, 0.737], [4.74, 5.582, 1.778], [10.106, 5.795, 0.296], [7.365, 4.765, 6.291], [10.33, 6.604, 8.351], [10.431, 4.112, 9.134], [6.119, 9.812, 8.033], [9.175, 0.769, 4.597], [6.429, 7.983, 9.551], [5.75, 1.472, 0.496], [6.663, 0.642, 3.41], [9.686, 1.736, 10.472], [4.839, 5.203, 10.114], [3.387, 7.325, 9.452], [4.99, 6.822, 7.603], [3.514, 9.172, 7.191], [2.38, 9.276, 1.766], [6.724, 10.369, 11.013], [3.682, 3.43, 8.869], [1.759, 0.995, 3.094], [7.524, 8.243, 1.886], [0.441, 7.307, 4.773], [0.577, 7.561, 10.256], [2.675, 6.285, 6.44], [4.48, 4.486, 6.666], [9.795, 10.291, 9.562], [7.779, 3.184, 4.071], [6.918, 2.94, 9.901], [10.905, 4.891, 6.252], [8.661, 8.763, 7.899], [6.287, 7.27, 5.598], [7.69, 0.384, 8.979], [1.051, 10.119, 10.901], [8.352, 0.222, 1.55], [8.892, 6.767, 5.486], [5.88, 8.998, 3.684], [0.683, 8.58, 7.38], [7.768, 5.828, 3.271], [1.428, 4.754, 11.143], [3.687, 7.173, 3.899], [2.887, 0.913, 6.336], [1.649, 11.064, 8.387], [8.875, 8.194, 10.57], [2.157, 4.448, 2.839], [2.846, 9.869, 4.674], [1.512, 5.573, 8.52], [10.254, 1.876, 2.673], [1.032, 2.257, 9.138], [0.583, 1.226, 0.502], [4.874, 10.032, 1.606], [10.012, 7.626, 2.397], [10.468, 1.119, 7.748], [5.27, 4.57, 4.269], [4.286, 1.121, 9.554], [7.323, 5.925, 0.54], [10.335, 4.693, 3.426], [8.643, 9.282, 4.219], [0.463, 2.293, 5.307], [8.22, 2.777, 1.384], [2.729, 6.811, 0.872], [0.182, 10.349, 5.352]], "Ta": [[0.131, 5.539, 9.911], [4.69, 8.563, 8.459], [1.454, 11.053, 1.528], [7.618, 9.649, 9.299], [4.675, 11.165, 11.137], [2.99, 4.867, 1.24], [8.8, 7.105, 0.876], [8.279, 1.562, 3.027]], "Zr": [[10.535, 8.931, 4.036], [6.808, 10.171, 2.156], [2.303, 8.402, 10.941], [7.737, 1.362, 10.828], [4.503, 6.238, 5.443], [9.146, 4.684, 5.054]]}}, "run_times": ["melt and quench on the learned potential PET-MAD-S 1.6 (with VASP's single points, to correct its pressure), 6 runs (97 to 100 atoms): 6,628 to 8,089 s each on 4 vCPUs (AMD EPYC).", "r²SCAN+rVV10 relaxation in VASP, 6 runs (97 to 100 atoms): 480 to 1,139 s each on 16 vCPUs (AMD EPYC, Intel Xeon).", "r²SCAN response to a field in VASP, 4 runs (99 to 100 atoms): 1,028 to 3,043 s each on 16 vCPUs (AMD EPYC, Intel Xeon).", "r²SCAN response to a field in VASP (again, by damped steps, as the Born charges had missed their sum rule), 4 runs (99 to 100 atoms): 2,901 to 5,552 s each on 16 vCPUs (AMD EPYC).", "r²SCAN+rVV10 force constants in VASP, 4 runs (99 to 100 atoms): 646 to 1,118 s each on 16 vCPUs (AMD EPYC).", "r²SCAN+rVV10 elastic constants in VASP, 6 runs (97 to 100 atoms): 1,088 to 1,576 s each on 16 vCPUs (AMD EPYC).", "HSE06 levels in VASP, 4 runs (99 to 100 atoms): 335 to 468 s each on 16 vCPUs (AMD EPYC).", "r²SCAN optical spectrum in VASP, 4 runs (99 to 100 atoms): 827 to 1,243 s each on 16 vCPUs (AMD EPYC, Intel Xeon)."]}